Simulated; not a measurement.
{"formula": "Mn3Fe2Ge3O12", "space_group": "Ia-3d", "property": "magnetic ground state among collinear orders", "method": {"name": "r²SCAN+U (U = 1.7 eV on Mn and 2.5 eV on Fe)", "program": "dft", "known_error": "On oxides and halides with a U in our tests, it told rightly whether a magnet has a net moment or is an antiferromagnet in 158 of 184, missed measured ordered moments by 0.3 μB on average, and gave an order to 10 of 11 that really have none. Its competing phases and elements may have used any of our builds. Put on one zero, their energies agreed within 0.13 meV per atom in nine of ten, but about one magnetic run in fifty ended in another state."}, "notes": ["The moments are spins alone, and a site's is that within a sphere whose radius is about 0.4 of its atom's shortest bond.", "In our tests on oxides, the gap in r²SCAN with a U missed measured ones by 0.5 eV on average, and was about as often too wide as too narrow."], "caution": "Some of these results are doubtful; see the notes after them.", "structure": {"cell": {"a": 12.104}, "sites": [["Mn", "24c", 0.125, 0, 0.25], ["Fe", "16a", 0, 0, 0], ["Ge", "24d", 0.375, 0, 0.25], ["O", "96h", 0.0304, 0.0544, 0.6539]], "relaxed_in": "r²SCAN+U (U = 1.7 eV on Mn and 2.5 eV on Fe)", "starting_structure": "a measured one from the Crystallography Open Database"}, "values": {"magnetic_order": "ferrimagnetic", "kind_of_order_is_decided_in_this_method": true, "net_moment_μB_per_formula_unit": 5.0, "magnetisation_T": 0.26, "site_moments_μB": {"Mn": 4.41, "Fe": -4.04, "O": -0.06}, "list_of_orders": [{"order": "the ground state's order (spins opposed in all of the Fe–Mn pairs at 3.38 Å, none of the Fe–Fe pairs at 5.24 Å and none of the Mn–Mn pairs at 5.66 Å)", "energy_meV_per_magnetic_atom": -12.4}, {"order": "spins opposed in half of the Fe–Mn pairs at 3.38 Å, half of the Fe–Fe pairs at 5.24 Å and 1/3 of the Mn–Mn pairs at 5.66 Å", "energy_meV_per_magnetic_atom": -11.7}, {"order": "spins opposed in half of the Fe–Mn pairs at 3.38 Å, half of the Fe–Fe pairs at 5.24 Å and 2/3 of the Mn–Mn pairs at 5.66 Å", "energy_meV_per_magnetic_atom": -11.6}, {"order": "parallel spins", "energy_meV_per_magnetic_atom": 0}]}, "ground_state": {"method": "r²SCAN+U", "program": "dft", "energy_above_hull_meV_per_atom": 16}, "notes_on_the_results": {"notes": ["By their coarse meshes of k-points, the list's energies can be several meV off.", "Spins are opposed in all of the Fe–Mn pairs at 3.38 Å and in none of the Mn–Mn pairs at 3.71 Å.", "This is the lowest state found from 74 collinear starts. The list's distances and energies, per Mn or Fe atom, are from rougher runs with fewer k-points, on the structure relaxed from parallel spins. With the two compared states relaxed and with the full k-points, this state lies 12.8 meV per Mn or Fe atom below parallel spins. The list leaves out further states, from −11.6 up."]}}